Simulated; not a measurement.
{"formula": "PtSeS", "space_group": "P3m1", "property": "phonon spectrum", "method": {"name": "harmonic phonons by finite displacements in r²SCAN+rVV10", "program": "The DFT code for the forces and phonopy 4.13 for the interpolation, with our own scripts for the force constants and sums", "known_error": "In our tests of r²SCAN on insulators without moments, the highest optical frequency at Γ, without any longitudinal shift, was typically 1.3% from the measured one (91 crystals) and the entropy at 298 K 1.2% (62), with nine in ten within about 6 and 4%, but one soft polar mode was 30% too low."}, "notes": ["The force constants are from frozen waves at 4 distinct wavevectors, on a superlattice that is at least 7 Å across.", "The band gap in r²SCAN+rVV10 is too small for Born charges, so the LO–TO splitting is left out near Γ, and the top of each band of modes may be too low. So may the highest frequency, and any gap between the bands may be too wide or not be real.", "The sums over the modes are given whether or not the crystal survives to each temperature, and leave out anharmonicity and thermal expansion.", "An instability between the calculated wavevectors could be missed, as could a weak one to a uniform strain.", "The Debye temperature is that of a Debye spectrum with the same mean frequency, and can lie far from the usual one, which rests on the sound waves.", "The dispersion's lines are in the reciprocal axes of the conventional cell, and run from Γ up to the wave that doubles the primitive cell. A point with * is interpolated, which is least sure for the lowest branches, and can make a real mode imaginary. On a superlattice under 10 Å across, a low mode with * can be off by half or more, as one was in our test of HfVGe. Without the LO–TO splitting, its longitudinal modes may be too low at ζ = 0, and any interpolated point is less sure.", "The values leave out spin–orbit coupling."], "caution": "Some of these results are doubtful; see the notes after them.", "structure": {"cell": {"a": 3.641, "c": 5.179}, "sites": [["Pt", "1a", 0, 0, 0], ["Se", "1b", "1/3", "2/3", 0.256], ["S", "1c", "2/3", "1/3", 0.7678]], "relaxed_in": "r²SCAN+rVV10", "starting_structure": "a calculated one from the Materials Project"}, "values": {"has_imaginary_modes": false, "highest_frequency_cm-1": 325, "optical_frequencies_at_gamma_cm-1": [209, 209, 230, 284, 284, 317], "frequencies_at_zone_boundary_cm-1": {"A": [33, 33, 36, 210, 210, 231, 304, 304, 322], "L": [97, 114, 170, 202, 202, 232, 276, 294, 325], "M": [102, 119, 169, 201, 202, 232, 284, 300, 323]}, "dispersion_cm-1": {"(ζ, 0, 0)": {"ζ = 0": [0, 0, 0, 209, 209, 230, 284, 284, 317], "ζ = 1/8*": [29, 43, 65, 209, 211, 228, 286, 289, 314], "ζ = 1/4*": [60, 81, 122, 207, 209, 227, 292, 296, 311], "ζ = 3/8*": [89, 108, 159, 202, 204, 231, 289, 298, 319], "ζ = 1/2": [102, 119, 169, 201, 202, 232, 284, 300, 323]}, "(ζ, ζ, 0)": {"ζ = 0": [0, 0, 0, 209, 209, 230, 284, 284, 317], "ζ = 1/6*": [66, 98, 132, 205, 212, 226, 291, 302, 309], "ζ = 1/4*": [92, 137, 158, 199, 216, 227, 288, 305, 313], "ζ = 1/3*": [99, 156, 158, 198, 220, 226, 287, 307, 312], "ζ = 1/2": [102, 119, 169, 201, 202, 232, 284, 300, 323]}, "(0, 0, ζ)": {"ζ = 0": [0, 0, 0, 209, 209, 230, 284, 284, 317], "ζ = 1/8*": [13, 13, 14, 209, 209, 230, 287, 287, 318], "ζ = 1/4*": [24, 24, 26, 209, 209, 231, 294, 294, 319], "ζ = 3/8*": [30, 30, 33, 210, 210, 231, 301, 301, 321], "ζ = 1/2": [33, 33, 36, 210, 210, 231, 304, 304, 322]}}, "density_of_states": {"bin_width_cm-1": 20, "percent_of_modes": [0, 1, 3, 4, 7, 6, 4, 4, 4, 3, 19, 11, 0, 0, 17, 14, 2]}, "mean_frequency_cm-1": 207, "mean_frequency_by_element_cm-1": {"Pt": 149, "Se": 188, "S": 285}, "debye_temperature_of_the_mean_frequency_K": 398, "widest_gap_cm-1": 43, "branch_groups": [{"branches": 3, "range_cm-1": [0, 170], "kinetic_energy_percent": {"Pt": 67, "Se": 28}}, {"branches": 3, "range_cm-1": [194, 233], "kinetic_energy_percent": {"Se": 70, "Pt": 25}}, {"branches": 3, "range_cm-1": [276, 325], "kinetic_energy_percent": {"S": 90}}], "zero_point_energy_meV_per_atom": 38.6, "vibrational_free_energy_meV_per_atom": {"50 K": 38, "100 K": 35, "200 K": 20, "298 K": -5, "600 K": -124, "1000 K": -341}, "vibrational_entropy_J_per_K_mol_atoms": {"50 K": 2.6, "100 K": 8.5, "200 K": 20.3, "298 K": 28.9, "600 K": 45.5, "1000 K": 58.1}, "isochoric_heat_capacity_J_per_K_mol_atoms": {"50 K": 5.0, "100 K": 12.9, "200 K": 20.4, "298 K": 22.7, "600 K": 24.4, "1000 K": 24.7}, "isochoric_specific_heat_at_298_K_J_per_g_K": 0.223, "mean_on_site_force_constant_N_per_m": {"Pt": 313, "Se": 178, "S": 159}, "rms_displacement_along_one_axis_at_298_K_Å": {"Pt": 0.069, "Se": 0.076, "S": 0.078}, "rms_displacement_along_one_axis_at_0_K_Å": {"Pt": 0.028, "Se": 0.037, "S": 0.046}, "rms_displacement_by_axis_at_298_K_Å": {"Pt": {"c": 0.086, "perpendicular to c": 0.058}, "Se": {"c": 0.086, "perpendicular to c": 0.07}, "S": {"c": 0.088, "perpendicular to c": 0.074}}}, "ground_state": {"method": "r²SCAN+rVV10", "program": "dft", "energy_above_hull_meV_per_atom": 11, "magnetic_order": "none"}, "notes_on_the_results": {"notes": ["With so small a gap the electrons are smeared by 0.15 eV, as a metal's are, which can put some of them across it.", "The zone's boundary is listed only where a wave doubles the cell. The softest mode there has 68% of its kinetic energy on Pt and 24% on Se, and moves the atoms mostly perpendicular to c.", "The displacements are rough, since they rest on long waves that slide layers, chains or molecules past one another.", "The remaining notes are on the crystal's structure and ground state.", "In r²SCAN+rVV10, a gap as narrow as this crystal's is often half the real one, or less."]}, "run_times": {"this_property": ["r²SCAN+rVV10 single point, 22 runs: from 18 s (3 atoms, 2,592 k-points) to 31 s (6 atoms, 1,296 k-points) on 16 vCPUs, summing to 8.9 min.", "phonopy, phonon spectrum and thermal properties from given force constants (3 atoms): 1 s on 4 vCPUs (AMD EPYC).", "phonopy, phonon density of states from given force constants (3 atoms): 2 s on 4 vCPUs (AMD EPYC).", "phonopy, phonon dispersion from given force constants (3 atoms): 2 s on 4 vCPUs (AMD EPYC).", "Together these used 2.4 vCPU-hours."]}}